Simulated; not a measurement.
{"formula": "Pb(SH)2", "space_group": "Pm", "property": "Bader charges", "method": {"name": "r²SCAN, with Bader's analysis of the density", "program": "our DFT code", "known_error": "In our tests on over 100 crystals, our DFT code's and VASP's mean charges of an element differed by 0.01 e in the median, and by about 0.3 e at most, in perchlorates, where our DFT code's match a calculation with all the electrons."}, "notes": ["Sites are numbered by element in the order of the structure's list, and are given only where an element's atoms differ by 0.05 e or more.", "A Bader charge is not an oxidation state: in a salt it's usually smaller, and in an alloy it also counts how the atoms share the space.", "Our own script averages the atoms' charges, and gives any maximum of the density on a bond between two like atoms of a non-metal or metalloid to those atoms.", "The values leave out spin–orbit coupling.", "The remaining notes are on the crystal's structure and ground state.", "Without spin–orbit coupling, the gap in r²SCAN of a compound of Pb, Bi or Po can be far wider than the real one, as it is in PbTe and Bi₂Te₃.", "With spin–orbit coupling a gap in r²SCAN is usually too narrow, so it needn't be nearer the real one than the gap without."], "caution": "The crystal's structure or ground state is in some doubt; see the notes after the results.", "values": {"mean_charges_e": {"Pb": 1.07, "H": -0.01, "S": -0.52}, "charges_of_unlike_sites_e": {"H1": -0.05, "H2": 0.03, "S1": -0.48, "S2": -0.56}, "mean_basin_volumes_Å3": {"Pb": 27.1, "H": 7.0, "S": 31.0}}, "structure": {"cell": {"a": 4.235, "b": 4.327, "c": 6.041, "beta": 106.89}, "sites": [["Pb", "1a", 0, 0, 0], ["H", "1a", 0.499, 0, 0.5332], ["H", "1b", 0.6108, 0.5, 0.2259], ["S", "1a", 0.8206, 0, 0.5438], ["S", "1b", 0.5035, 0.5, -0.0082]], "relaxed_in": "r²SCAN", "starting_structure": "a calculated one from the Alexandria database"}, "ground_state": {"method": "r²SCAN", "program": "our DFT code", "energy_above_hull_meV_per_atom": 45, "magnetic_order": "none"}, "notes_on_the_results": {"notes": ["The basins leave out 3% of the cell, where the density is under 0.001 electrons per bohr³.", "The remaining notes are on the crystal's structure and ground state.", "The crystal's relaxation moved far from the starting structure."]}, "run_times": {"this_property": ["Our DFT code, r²SCAN single point with Bader charges (5 atoms, 350 k-points): 16 s on 4 vCPUs (Intel Xeon)."]}}